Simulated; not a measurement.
{"material": "amorphous Al₀.₉Si₀.₁O₁.₅₅ on GaAs", "family": "amorphous insulators on silicon, germanium and other cubic channels", "design": {"channel": "GaAs", "host": "Al", "guest": "Si", "share": 0.1, "nitrogen": 0}, "what": "one cell of amorphous Al₀.₉Si₀.₁O₁.₅₅", "formula": "Al44O76Si5", "method": "Quenched from the melt with the learned potential PET-MAD, which also gave the vibrations, and relaxed with its cell in r²SCAN (our DFT code). The gap with vibrations is from one snapshot, so its difference from the gap at rest is noisy. A gap is at Γ. It passes over one filled level for every 20 anions, and up to as many empty ones that are spread over fewer than ten atoms. Our DFT code is version 0.2.0, and VASP is version 6.6.1, in our patched build r10. PET-MAD gives forces in two ways, as the gradient of its energy and by a quicker direct prediction, which needn't agree with it. This cell was quenched with the gradient, and the glasses in the method's own check against measurements with the direct forces. The optical permittivity is from r²SCAN in VASP.", "check_against_measurements": {"summary": "This method failed its check, against internal photoemission from one group on 12 channels and photoemission from seven groups on silicon. Between channels, a change in the insulator's conduction edge over the channel's valence edge was 0.68 eV off (root mean square), where 0.5 was allowed and predicting no change gives 0.70. A change of insulator was 0.69 eV off for electrons, against 0.64, and 0.87 for holes, against 0.92. Without silica, both were about twice as far off as predicting no change. Against internal photoemission, the conduction edges of insulators other than silica lay 0.5 eV too low on silicon, on average, and 0.5 eV too high on germanium. Barriers for holes were 0.7 eV too high on average, and Al₂O₃'s and HfO₂'s on silicon 0.9 to 2.3 eV too high. Nine of the alloy channels weren't compared, SiGe among them. The channel's gap, which the barrier for electrons subtracts, is unchecked, as are the density, the permittivity and the bonds.", "properties": {}}, "caveats": ["By our own rule, a cell is partly crystallised if its cations' strongest Bragg peak is over half a perfect crystal's. Glassy ones have 0.15 to 0.4 of it, and some lie between.", "The hybrid's gaps of these glasses can miss those of real films by about 2 eV either way. Silica's is 9.9 eV against a measured 8.9 (Afanas'ev and Stesmans, 2000)."], "quench_ps": 14.1, "partly_crystallised": false, "density_g_cm3": 2.954, "optical_permittivity_zz": 2.639, "gap_ev": {"r2scan": 4.526, "hse06": 5.613, "dielectric_dependent_pbe0": 7.676, "dielectric_dependent_pbe0_with_vibrations": 7.405}, "cations": {"Al": {"anions_around": 4.591, "median_bond_angstrom": 1.812}, "Si": {"anions_around": 4.0, "median_bond_angstrom": 1.618}}, "largest_force_left_ev_angstrom": 0.034, "structure_from_learned_potential": {"lattice_angstrom": [[11.257, 0.0, 0.0], [0.0, 11.257, 0.0], [0.0, 0.0, 11.257]], "sites_fractional": [["Al", 0.1155, 0.8254, 0.8177], ["O", 0.4883, 0.6664, 0.5915], ["O", 0.5633, 0.4474, 0.9132], ["O", 0.3426, 0.9541, 0.4149], ["Al", 0.5408, 0.6243, 0.7326], ["O", 0.0956, 0.3414, 0.3199], ["O", 0.8467, 0.5067, 0.8612], ["Al", 0.5917, 0.2262, 0.0287], ["O", 0.8166, 0.3676, 0.6414], ["Si", 0.8281, 0.474, 0.35], ["Al", 0.6816, 0.7471, 0.0731], ["O", 0.1896, 0.5013, 0.8966], ["O", 0.9861, 0.5098, 0.6645], ["Al", 0.3706, 0.0396, 0.1545], ["O", 0.2465, 0.0836, 0.5798], ["Al", 0.718, 0.7727, 0.6171], ["O", 0.7871, 0.7365, 0.4703], ["O", 0.7529, 0.2811, 0.8764], ["O", 0.0459, 0.0665, 0.6744], ["O", 0.7726, 0.9531, 0.8484], ["O", 0.8263, 0.3323, 0.3087], ["Al", 0.4664, 0.4103, 0.3234], ["O", 0.4813, 0.7216, 0.3634], ["Si", 0.4112, 0.6462, 0.4714], ["O", 0.5201, 0.0759, 0.3987], ["Al", 0.6357, 0.8822, 0.8631], ["O", 0.7035, 0.5391, 0.3591], ["O", 0.6542, 0.3472, 0.1041], ["Al", 0.2139, 0.0588, 0.7268], ["O", 0.1211, 0.1276, 0.3927], ["Al", 0.2854, 0.1671, 0.9242], ["Al", 0.6349, 0.1726, 0.3474], ["O", 0.4187, 0.5079, 0.4365], ["Al", 0.6284, 0.016, 0.5248], ["Al", 0.2076, 0.985, 0.3277], ["O", 0.1236, 0.8585, 0.3742], ["Al", 0.4001, 0.661, 0.9862], ["Al", 0.8878, 0.3598, 0.9006], ["O", 0.9127, 0.5101, 0.2338], ["O", 0.6842, 0.7491, 0.2327], ["Al", 0.9023, 0.6457, 0.5245], ["Al", 0.9832, 0.3524, 0.6326], ["Al", 0.2962, 0.4031, 0.1112], ["O", 0.5543, 0.6591, 0.0317], ["O", 0.1381, 0.2981, 0.6148], ["Al", 0.6063, 0.0122, 0.1149], ["O", 0.1539, 0.1408, 0.8547], ["Al", 0.0103, 0.1519, 0.807], ["O", 0.1623, 0.6866, 0.761], ["Al", 0.238, 0.2512, 0.3382], ["O", 0.4095, 0.6243, 0.8252], ["O", 0.7052, 0.071, 0.2341], ["O", 0.1535, 0.469, 0.123], ["O", 0.0521, 0.6977, 0.5272], ["Si", 0.1408, 0.5675, 0.0126], ["O", 0.7173, 0.143, 0.4867], ["Al", 0.1059, 0.604, 0.6429], ["O", 0.4994, 0.0534, 0.612], ["Al", 0.7837, 0.1178, 0.8858], ["O", 0.278, 0.703, 0.4755], ["O", 0.9676, 0.8694, 0.784], ["O", 0.361, 0.8176, 0.9715], ["Al", 0.809, 0.5133, 0.7087], ["O", 0.2428, 0.917, 0.7863], ["Al", 0.9159, 0.9059, 0.9578], ["O", 0.9331, 0.0778, 0.9181], ["Al", 0.8054, 0.3953, 0.1426], ["Al", 0.069, 0.4877, 0.2594], ["O", 0.331, 0.3592, 0.2537], ["O", 0.1232, 0.6185, 0.3206], ["O", 0.6843, 0.1049, 0.0032], ["O", 0.2365, 0.6714, 0.0527], ["O", 0.3898, 0.4974, 0.0274], ["O", 0.9101, 0.5061, 0.46], ["O", 0.2334, 0.5162, 0.6254], ["O", 0.0873, 0.8557, 0.9727], ["O", 0.8651, 0.9496, 0.1012], ["O", 0.3522, 0.1251, 0.7853], ["O", 0.4992, 0.1367, 0.1179], ["O", 0.4882, 0.9354, 0.2016], ["O", 0.9828, 0.303, 0.7911], ["Si", 0.149, 0.7256, 0.4116], ["Al", 0.5886, 0.4995, 0.0643], ["O", 0.0097, 0.6145, 0.0141], ["Al", 0.5955, 0.6298, 0.294], ["Al", 0.8608, 0.6041, 0.984], ["Al", 0.4167, 0.3831, 0.9031], ["O", 0.9563, 0.2362, 0.513], ["O", 0.5186, 0.9815, 0.8322], ["O", 0.9157, 0.3526, 0.048], ["Al", 0.7566, 0.2249, 0.6154], ["Al", 0.4794, 0.904, 0.3536], ["O", 0.828, 0.126, 0.72], ["O", 0.3304, 0.2663, 0.4784], ["O", 0.7471, 0.5461, 0.0809], ["O", 0.822, 0.6618, 0.6612], ["O", 0.6182, 0.8852, 0.4346], ["O", 0.6221, 0.8817, 0.0206], ["O", 0.6262, 0.7607, 0.7551], ["O", 0.5137, 0.2436, 0.8877], ["O", 0.5232, 0.5176, 0.2147], ["Al", 0.5066, 0.1288, 0.7541], ["Al", 0.8665, 0.9707, 0.714], ["O", 0.2869, 0.1232, 0.2581], ["O", 0.8137, 0.7527, 0.9804], ["Al", 0.2195, 0.8326, 0.0591], ["O", 0.6133, 0.2393, 0.6921], ["Al", 0.9733, 0.2361, 0.3513], ["O", 0.6454, 0.5026, 0.7189], ["Al", 0.278, 0.5491, 0.7767], ["Al", 0.7456, 0.8303, 0.356], ["Al", 0.2816, 0.362, 0.607], ["Al", 0.6315, 0.3564, 0.8016], ["O", 0.3117, 0.2979, 0.9963], ["O", 0.2471, 0.921, 0.182], ["O", 0.3576, 0.3958, 0.7546], ["O", 0.9342, 0.1336, 0.2438], ["O", 0.7484, 0.9273, 0.6158], ["Al", 0.1007, 0.1531, 0.5472], ["O", 0.5735, 0.3084, 0.3469], ["Si", 0.8508, 0.0222, 0.2229], ["O", 0.8559, 0.9288, 0.3313], ["Al", 0.3719, 0.9441, 0.8807], ["Al", 0.386, 0.0911, 0.4978], ["O", 0.325, 0.0394, 0.9998]]}, "structure_after_r2scan": {"lattice_angstrom": [[10.971, 0.047, 0.099], [0.047, 11.187, -0.371], [0.099, -0.371, 11.662]], "sites_fractional": [["Al", 0.1117, 0.8256, 0.8122], ["O", 0.5216, 0.677, 0.5914], ["O", 0.5616, 0.452, 0.9098], ["O", 0.3443, 0.9731, 0.4104], ["Al", 0.539, 0.6182, 0.7419], ["O", 0.0978, 0.331, 0.3328], ["O", 0.8499, 0.5159, 0.8466], ["Al", 0.5855, 0.2338, 0.0279], ["O", 0.816, 0.3622, 0.6432], ["Si", 0.8172, 0.4405, 0.3576], ["Al", 0.6795, 0.7531, 0.0737], ["O", 0.1816, 0.5053, 0.9074], ["O", 0.9832, 0.5094, 0.6541], ["Al", 0.359, 0.0493, 0.1505], ["O", 0.2622, 0.1026, 0.5933], ["Al", 0.6799, 0.754, 0.6063], ["O", 0.7822, 0.7388, 0.4574], ["O", 0.7597, 0.2821, 0.8722], ["O", 0.0622, 0.0566, 0.6704], ["O", 0.7647, 0.9561, 0.8529], ["O", 0.8163, 0.2965, 0.367], ["Al", 0.4806, 0.4196, 0.3171], ["O", 0.4977, 0.7141, 0.3731], ["Si", 0.4299, 0.6474, 0.4745], ["O", 0.5284, 0.0984, 0.4086], ["Al", 0.6336, 0.8739, 0.8755], ["O", 0.6993, 0.5244, 0.358], ["O", 0.6558, 0.362, 0.0919], ["Al", 0.219, 0.0574, 0.7271], ["O", 0.1116, 0.1054, 0.4058], ["Al", 0.2723, 0.1674, 0.9304], ["Al", 0.6646, 0.1878, 0.362], ["O", 0.435, 0.5058, 0.4436], ["Al", 0.6291, 0.0143, 0.528], ["Al", 0.2038, 0.9826, 0.33], ["O", 0.1385, 0.8454, 0.3762], ["Al", 0.3915, 0.667, 0.9854], ["Al", 0.8943, 0.3685, 0.8812], ["O", 0.8972, 0.4556, 0.2345], ["O", 0.6926, 0.747, 0.2274], ["Al", 0.8949, 0.6456, 0.5099], ["Al", 0.9858, 0.3494, 0.6325], ["Al", 0.2978, 0.4098, 0.1163], ["O", 0.5457, 0.6693, 0.0329], ["O", 0.1395, 0.301, 0.6049], ["Al", 0.6076, 0.0281, 0.1173], ["O", 0.1484, 0.1481, 0.8485], ["Al", 0.0026, 0.1417, 0.7948], ["O", 0.1534, 0.679, 0.7632], ["Al", 0.2538, 0.2672, 0.3395], ["O", 0.4011, 0.6196, 0.8271], ["O", 0.7099, 0.0764, 0.2375], ["O", 0.1482, 0.4731, 0.1314], ["O", 0.0521, 0.696, 0.5289], ["Si", 0.1333, 0.5699, 0.0271], ["O", 0.7295, 0.1299, 0.495], ["Al", 0.1059, 0.6028, 0.6362], ["O", 0.4962, 0.0499, 0.6127], ["Al", 0.784, 0.121, 0.8915], ["O", 0.2883, 0.6978, 0.4861], ["O", 0.9611, 0.864, 0.776], ["O", 0.3516, 0.822, 0.9645], ["Al", 0.8045, 0.5135, 0.6994], ["O", 0.241, 0.9135, 0.7809], ["Al", 0.9144, 0.914, 0.9531], ["O", 0.9359, 0.0791, 0.9162], ["Al", 0.8069, 0.4204, 0.1087], ["Al", 0.0616, 0.4716, 0.2718], ["O", 0.3359, 0.3726, 0.2539], ["O", 0.1252, 0.6029, 0.3322], ["O", 0.6907, 0.1174, 0.0124], ["O", 0.2312, 0.6792, 0.059], ["O", 0.3893, 0.5021, 0.0312], ["O", 0.9164, 0.5042, 0.4414], ["O", 0.2398, 0.5146, 0.6304], ["O", 0.0809, 0.8592, 0.963], ["O", 0.8676, 0.9543, 0.0953], ["O", 0.3556, 0.1107, 0.8027], ["O", 0.4893, 0.1453, 0.108], ["O", 0.4842, 0.9557, 0.1994], ["O", 0.9869, 0.2973, 0.7773], ["Si", 0.1576, 0.7164, 0.4189], ["Al", 0.5775, 0.5105, 0.0582], ["O", 0.9999, 0.6228, 0.0324], ["Al", 0.6093, 0.6306, 0.293], ["Al", 0.8606, 0.616, 0.9687], ["Al", 0.4116, 0.3835, 0.9027], ["O", 0.9535, 0.2182, 0.5303], ["O", 0.5202, 0.9745, 0.8353], ["O", 0.926, 0.3755, 0.0216], ["Al", 0.7778, 0.2104, 0.6193], ["Al", 0.4884, 0.9501, 0.3456], ["O", 0.8395, 0.1095, 0.7221], ["O", 0.337, 0.2716, 0.4768], ["O", 0.7467, 0.5638, 0.0672], ["O", 0.8001, 0.6512, 0.6363], ["O", 0.6213, 0.9007, 0.4151], ["O", 0.6206, 0.8901, 0.0282], ["O", 0.6246, 0.7499, 0.7719], ["O", 0.5173, 0.2451, 0.8872], ["O", 0.5267, 0.525, 0.2106], ["Al", 0.511, 0.1173, 0.7574], ["Al", 0.8434, 0.9484, 0.7169], ["O", 0.2801, 0.1331, 0.2603], ["O", 0.8069, 0.7623, 0.9681], ["Al", 0.2103, 0.8424, 0.0539], ["O", 0.6244, 0.2221, 0.6987], ["Al", 0.9802, 0.2138, 0.371], ["O", 0.6381, 0.4918, 0.7188], ["Al", 0.2632, 0.5455, 0.7837], ["Al", 0.7529, 0.8336, 0.349], ["Al", 0.2851, 0.3594, 0.6101], ["Al", 0.6327, 0.3501, 0.8019], ["O", 0.3091, 0.3018, 0.999], ["O", 0.2358, 0.928, 0.1804], ["O", 0.3491, 0.388, 0.7597], ["O", 0.9457, 0.1325, 0.244], ["O", 0.7223, 0.9107, 0.6204], ["Al", 0.1073, 0.1449, 0.5543], ["O", 0.5787, 0.306, 0.3282], ["Si", 0.857, 0.0229, 0.2189], ["O", 0.8669, 0.927, 0.3164], ["Al", 0.366, 0.9483, 0.8796], ["Al", 0.3912, 0.1069, 0.5018], ["O", 0.3047, 0.0406, 0.0034]]}, "run_times": ["r²SCAN and HSE06 on the channel's crystal in our DFT code (8 atoms): 46 s on 16 vCPUs (Intel Xeon).", "melt and quench of the insulator on the channel with PET-MAD, 10 runs (253 atoms): 707 to 1,583 s each on 16 vCPUs (Intel Xeon).", "r²SCAN relaxation of the stack in our DFT code, 10 runs (253 atoms): 194 to 697 s each on 16 vCPUs (Intel Xeon).", "melt, quench and vibrations of the glass with PET-MAD, on its energy's gradient, 6 runs (125 atoms): 4,463 to 4,611 s each on 4 vCPUs (AMD EPYC).", "r²SCAN relaxation of the glass in our DFT code, 6 runs (125 atoms): 143 to 1,448 s each on 16 vCPUs (AMD EPYC, Intel Xeon).", "levels of the glass in our DFT code, once with HSE06 and twice with dielectric-dependent PBE0, 6 runs (125 atoms): 157 to 767 s each on 16 vCPUs (AMD EPYC, Intel Xeon)."]}